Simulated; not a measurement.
{"material": "P-6m2 WN(0001) on Pm-3m FeNi₃(111)", "family": "joints between two conductors", "design": {"substrate": "FeNi3", "film": "WN", "fit": 1}, "method": "One abrupt interface between two stoichiometric slabs in vacuum, at 0 K, with the film strained to the substrate. Indices are on the axes of each space group's standard setting. Each crystal was relaxed beforehand in r²SCAN+rVV10 in VASP. The learned potential PET-MAD ranked its faces and endings, and with D3 chose the arrangement, and but for magnetic metals and some other magnets set the film's thinning and inner displacements and each slab's far face, which DFT holds as they are. r²SCAN+rVV10 in our DFT code (PAW, 480 eV, dipole correction) relaxed up to 6 Å on each side of the interface, and the same atoms of each slab alone, for up to three pairs of endings. The values are those of the pair with the highest work of separation less the cost of its two cuts, which is the potential's less what the bare slabs gain in DFT.", "check_against_measurements": {"summary": "The works were compared with published values for 30 pairs. The 6 pairs of solid elements, whose values rest on estimated surface energies, were 0.27 J/m² off (root mean square), but the 24 of a metal on a carbide, nitride or boride, mostly measured as liquid drops and then raised by 28% (the median by which the solid metals' calculated surface energies exceed their liquids' measured surface tensions), were 1.3 J/m² too high on average, and their differences hardly beat predicting none (1.15 against 1.26 J/m²). The work functions of 41 faces, nearly all of elements, were 0.31 eV off, and 0.11 eV too low on average. Works between other compounds, and the distance, are unchecked. About a fifth of the library was added after this comparison: most of its magnets, ordered alloys and semimetals, every crystal of over 24 atoms, and those with Pr, Nd or a noble gas.", "properties": {"work of separation": {"bar": "missed, with an error in a change of 1.18 J/m², against a bar of 0.45 and 1.44 for predicting no change", "least_change_taken_as_resolved": "1.45 J/m²"}, "contact potential": {"bar": "missed, with an error in a change of 0.41 eV, against a bar of 0.30 and 0.82 for predicting no change", "least_change_taken_as_resolved": "0.45 eV"}}}, "warnings": ["Nothing tests how far the two crystals would react in time, or whether this interface could be grown. Other faces, endings or oxygen contents can give very different values."], "substrate": {"formula": "FeNi3", "space_group": "Pm-3m", "lattice_lengths_A": [3.505, 3.505, 3.505], "face": "(111)", "cells_in_the_ending": 1, "outer_planes_before_relaxing": "FeNi₃, FeNi₃ at 2.0 Å", "on_the_relaxed_bare_face": "each element's outermost atom lies at a depth of 0.0 Å for Fe and 0.0 Å for Ni", "bare_work_function_eV": 5.16}, "film": {"formula": "WN", "space_group": "P-6m2", "lattice_lengths_A": [2.845, 2.845, 2.888], "face": "(0001)", "cells_in_the_ending": 1, "outer_planes_before_relaxing": "W, N at 1.4 Å, W at 2.9 Å", "on_the_relaxed_bare_face": "each element's outermost atom lies at a depth of 0.0 Å for W and 1.4 Å for N", "note": "The lattice lengths are the unstrained crystal's, and the bare levels the strained film's.", "bare_work_function_eV": 5.26}, "fit": "3 cells of WN(0001) on 1 of FeNi₃(111), with [1-100] along [10-1], in 21.3 Å² and 48 atoms; the film is strained by +0.6% and +0.6% in the plane and −0.3% along its normal", "values": {"work_of_separation_J_per_m2": 5.67, "shortest_distance_across_A": 2.38, "contact_potential_eV": 0.11}, "standard_errors": {}, "definitions": {"work_of_separation_J_per_m2": "The energy to part the interface into two relaxed slabs, with the film still strained.", "shortest_distance_across_A": "The shortest distance between an atom of the substrate and one of the film.", "contact_potential_eV": "The film's work function less the substrate's, on the bare faces that join."}, "search": ["the learned potential PET-MAD, with D3's dispersion, relaxed 32 placings of 2 pairs of endings, and has a work of separation of 5.91 J/m² for this one", "FeNi₃ ends, before relaxing and in one cell of its face, in FeNi₃, FeNi₃ at 2.0 Å", "WN ends, before relaxing and in one cell of its face, in W, N at 1.4 Å, W at 2.9 Å", "the potential has no spin, and was given Cr in place of Fe", "in the search, ferromagnetic FeNi₃ kept its bulk's structure throughout"], "other_endings": [], "bonding": "shortest distance across 2.38 Å (W–Ni, the film's atom first); contacts within 1.17 times their covalent radii and 0.7 Å of both atoms' shortest: W–Ni 28.2 per nm² at 2.38–2.86 Å, W–Fe 14.1 per nm² at 2.48–3.07 Å", "structure": {"cell_A": [[4.956, 0.0, 0.0], [-2.478, 4.292, 0.0], [0.0, 0.0, 35.84]], "symbols": "Fe Ni Ni Ni Fe Ni Ni Ni Fe Ni Ni Ni Fe Ni Ni Ni Fe Ni Ni Ni Fe Ni Ni Ni N W N W N W N W N W N W N W N W N W N W N W N W", "substrate_atoms": 24, "positions_from_the_learned_potential_A": [[2.48, 1.43, 6.9], [-1.24, 3.58, 6.9], [-0.0, 1.43, 6.9], [1.24, 3.58, 6.9], [0.0, 2.86, 8.92], [3.72, 0.72, 8.92], [2.48, 2.86, 8.92], [1.24, 0.72, 8.92], [0.0, 0.0, 10.94], [1.24, 2.15, 10.94], [2.48, -0.0, 10.94], [-1.24, 2.15, 10.94], [2.48, 1.43, 12.97], [-1.24, 3.58, 12.97], [-0.0, 1.43, 12.97], [1.24, 3.58, 12.97], [-0.0, 2.86, 14.99], [3.72, 0.72, 14.99], [2.48, 2.86, 14.99], [1.24, 0.72, 14.99], [0.0, 0.0, 17.02], [1.24, 2.15, 17.02], [2.48, -0.0, 17.02], [-1.24, 2.15, 17.02], [0.64, 0.21, 28.94], [1.47, 1.64, 27.82], [0.64, 0.21, 26.28], [1.47, 1.64, 24.92], [0.64, 0.21, 23.5], [1.48, 1.64, 22.07], [0.64, 0.2, 20.68], [1.5, 1.56, 19.23], [3.12, 1.65, 28.94], [-1.01, 3.07, 27.82], [3.12, 1.64, 26.28], [-1.01, 3.07, 24.92], [3.12, 1.64, 23.51], [-1.0, 3.07, 22.06], [3.13, 1.66, 20.72], [-0.98, 3.12, 19.2], [0.64, 3.08, 28.94], [3.95, 0.21, 27.82], [0.64, 3.07, 26.28], [3.94, 0.21, 24.92], [0.64, 3.07, 23.51], [3.95, 0.21, 22.04], [0.66, 3.05, 20.7], [3.94, 0.21, 19.13]], "relaxed_positions_A": [[2.48, 1.43, 6.9], [-1.24, 3.58, 6.9], [0.0, 1.43, 6.9], [1.24, 3.58, 6.9], [0.0, 2.86, 8.92], [3.72, 0.72, 8.92], [2.48, 2.86, 8.92], [1.24, 0.72, 8.92], [0.0, 0.0, 10.94], [1.24, 2.15, 10.94], [2.48, 0.0, 10.94], [-1.24, 2.15, 10.94], [2.48, 1.43, 12.97], [-1.25, 3.59, 12.96], [-0.0, 1.43, 12.97], [1.23, 3.57, 12.97], [-0.05, 2.88, 14.99], [3.71, 0.69, 14.99], [2.48, 2.86, 14.97], [1.24, 0.74, 14.97], [0.08, 0.01, 17.01], [1.2, 2.25, 16.95], [2.45, 0.03, 17.05], [-1.29, 2.07, 17.05], [0.67, 0.2, 28.96], [1.5, 1.63, 27.84], [0.67, 0.2, 26.3], [1.49, 1.63, 24.94], [0.67, 0.2, 23.51], [1.49, 1.62, 22.08], [0.66, 0.2, 20.69], [1.52, 1.58, 19.21], [3.15, 1.63, 28.96], [-0.98, 3.06, 27.84], [3.15, 1.63, 26.3], [-0.98, 3.06, 24.94], [3.14, 1.62, 23.51], [-0.98, 3.06, 22.07], [3.15, 1.64, 20.7], [-0.96, 3.11, 19.22], [0.67, 3.06, 28.96], [3.97, 0.2, 27.84], [0.67, 3.06, 26.3], [3.97, 0.2, 24.94], [0.67, 3.06, 23.51], [3.96, 0.19, 22.07], [0.67, 3.05, 20.69], [3.91, 0.21, 19.21]], "largest_force_eV_per_A": 0.057}, "run_times": ["structure search with the learned potential PET-MAD and D3 (48 atoms): 103 s on 16 vCPUs (AMD EPYC).", "r²SCAN+rVV10 relaxation of a slab in our DFT code, 3 runs (24 to 48 atoms): 42 to 396 s each on 16 vCPUs (AMD EPYC, Intel Xeon).", "r²SCAN+rVV10 single point of a slab in our DFT code, 3 runs (24 to 48 atoms): 14 to 292 s each on 16 vCPUs (AMD EPYC)."]}